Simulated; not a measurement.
{"formula": "BaAlGe", "space_group": "P-6m2", "property": "optical response and colour of a metal", "method": {"name": "r²SCAN", "program": "dft", "known_error": "In our tests on 21 metals, its reflectance near 633 nm missed the measured one by 4 percentage points in the median, but by 19 to 28 in copper, TiN and AuAl₂, and in an earlier test by 38 in VN."}, "notes": ["The spectrum is that of independent particles, without local fields or spin–orbit coupling. The free electrons' damping isn't calculated, but taken as 0.1 eV. The transitions between bands are smeared by 0.1 eV, and their lifetimes, which would smooth peaks and dips, are left out.", "A reflectance is a flat surface's at normal incidence, and the colour is that of its mirror reflection in daylight. They and ε are means over polarisations. The film is free-standing and has that mean ε, and the sunlight is AM1.5G. The sphere is far smaller than the wavelength, and a value for a range is a mean over photon energy. The dip is the lowest clear local minimum from 390 to 750 nm, and its place is only rough.", "The lowest plasmon is taken as the first energy at which ε₁ rises through zero with an ε₂ under 2, or under 5 if that zero is sharp. The strongest peak of energy loss can lie far higher. Over 8 eV ε₁ often grazes zero, so the plasmon can be many eV wide, and another zero could have counted. Its energy hasn't been tested against measurement."], "structure": {"cell": {"a": 4.352, "c": 5.207}, "sites": [["Ba", "1a", 0, 0, 0], ["Al", "1d", "1/3", "2/3", 0.5], ["Ge", "1f", "2/3", "1/3", 0.5]], "relaxed_in": "r²SCAN", "starting_structure": "a calculated one from the Materials Project"}, "values": {"unscreened_plasma_energy_of_free_electrons_eV": 3.41, "least_unscreened_plasma_energy_over_polarisations_eV": 2.44, "polarisation_of_plasmon_and_onset": "across c", "lowest_plasmon_eV": 11.24, "interband_onset_eV": 0.72, "reflectance_percent": {"450 nm": 32, "550 nm": 41, "633 nm": 40, "650 nm": 39}, "permittivity_at_633_nm": {"ε1": 11, "ε2": 13}, "dip_in_reflectance": {"wavelength_nm": 460, "reflectance_percent": 32}, "interband_ε2": {"0.5 eV": 0.03, "0.75 eV": 2.3, "1 eV": 15, "1.25 eV": 8.9, "1.5 eV": 5.5, "2 eV": 14, "3 eV": 13, "5 eV": 7.9}, "colour_CIELAB": {"L*": 70, "a*": -2, "b*": 8, "C*": 9}, "sunlight_absorbed_by_an_opaque_piece_percent": 60, "daylight_through_a_10_nm_film_percent": 32, "width_of_hyperbolic_range_eV": 0.15, "absorption_of_a_small_sphere_in_water_um2_per_um3": {"400 to 700 nm": 12, "700 to 1350 nm": 7.7}, "mean_interband_ε2_from_800_to_2500_nm": 7.3}, "ground_state": {"method": "r²SCAN", "program": "dft", "energy_above_hull_meV_per_atom": 0, "magnetic_order": "none"}, "notes_on_the_results": {"notes": ["The free electrons' plasma energy is 3.41 eV (3.8 across c and 2.4 along c). The plasmon is given for light polarised across c, where the crystal conducts best. That polarisation's ε₁ first rises through zero at 0.81 eV, but with an ε₂ of 6.0 that is too damped to count as a plasmon. The lowest zero that is sharp, or has little loss, is the plasmon at 11.24 eV. By axis, the lowest plasmons are: none under 8 eV (a zero at 0.81 eV is too damped) across c and 0.55 eV along c.", "Up to 8 eV, the mean ε₂ of the transitions between bands has local peaks of 15 at 1.0 eV, 14 at 2.1 eV and 17 at 3.3 eV. For light polarised across c, the ε₂ of the transitions between bands first reaches 1 at 0.72 eV. A clear window, in which it stays under 1 just above the plasmon, is looked for only where the plasmon lies under 5 eV.", "At 633 nm, by axis, ε is 14 + 16i across c and 5.4 + 7.0i along c. Depending on the polarisation, it reflects 46% across c and 30% along c, a contrast of 16 points.", "Between 0.5 and 5 eV, a small sphere of it in water absorbs with its most prominent peak at 0.76 eV, where its cross-section for each volume is 11 μm² per μm³ and ε is −3.9 + 5.0i for the polarisation that absorbs most. By 5 eV that cross-section has risen further, to 71. The sphere's plasmon needs ε₁ near −3.5 and a small ε₂.", "From 0.59 eV to 0.74 eV the crystal is hyperbolic: ε₁ is negative for one polarisation and positive for another, and in both larger in size than ε₂. The loss matters least at 0.64 eV, where ε is −16 + 5.7i across c and 7.7 + 2.6i along c. Its lower end is set by the positive ε₁, where ε is 3.0 + 3.1i along c. Its upper end is set by the negative ε₁, where ε is −4.7 + 5.0i across c."]}, "run_times": {"this_property": ["r²SCAN single point with independent-particle optics (3 atoms, 900 k-points, 29 empty bands): 99 s on 4 vCPUs (AMD EPYC)."]}}